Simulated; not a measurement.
{"formula": "Ca2Pt4CuAl3", "space_group": "P-4m2", "property": "relaxed structure and formation energy", "method": {"name": "r²SCAN", "program": "our DFT code", "known_error": "On alloys and other crystals with few anions or none in our tests, it missed measured formation enthalpies by 0.05 eV per atom and volumes by 1.5% on average. Its competing phases and elements may have used any of our builds. Put on one zero, their energies agreed within 0.13 meV per atom in nine of ten, but about one magnetic run in fifty ended in another state."}, "notes": ["A learned potential took the relaxation's first steps, and DFT finished it. No distortion of lower symmetry was looked for, except any that an order of spins or orbitals brings, so the crystal may be unstable against one.", "The values with spin–orbit coupling rest on a further run, with no atom moved. All the others leave it out. In our tests on six compounds, our DFT code and VASP differed by 0.01 eV per atom on average in the coupling's effect on the formation energy.", "The hull is built from a list of measured and predicted phases of these elements, in the same method. Most of those were relaxed by a learned potential and then loosely by DFT, which in a few left the potential's cell as it was.", "In our tests the cohesive energies of 22 transition metals missed by 0.4 eV per atom on average, and a compound carries its elements' errors in proportion.", "The states at the Fermi level are averaged over about 0.1 eV.", "A label such as Pt1 counts that element's sites, in the structure's order.", "The formation energy is relative to fcc Ca, fcc Pt, fcc Cu and fcc Al.", "Our list of phases has no other structure of this formula, so none was compared."], "structure": {"cell": {"a": 4.119, "c": 10.706}, "sites": [["Ca", "2g", 0, 0.5, 0.2592], ["Pt", "1a", 0, 0, 0], ["Pt", "1b", 0.5, 0.5, 0], ["Pt", "2g", 0, 0.5, 0.6398], ["Cu", "1c", 0.5, 0.5, 0.5], ["Al", "1d", 0, 0, 0.5], ["Al", "2g", 0, 0.5, 0.8688]], "relaxed_in": "r²SCAN", "before_relaxation": {"source": "a calculated one from the Alexandria database", "space_group": "P-4m2", "cell": {"a": 4.148, "c": 10.8}, "sites": [["Ca", "2g", 0, 0.5, 0.2588], ["Pt", "1a", 0, 0, 0], ["Pt", "1b", 0.5, 0.5, 0], ["Pt", "2g", 0, 0.5, 0.6406], ["Cu", "1c", 0.5, 0.5, 0.5], ["Al", "1d", 0, 0, 0.5], ["Al", "2g", 0, 0.5, 0.8687]]}}, "values": {"formation_energy_eV_per_atom": -0.972, "energy_above_hull_meV_per_atom": 35, "cohesive_energy_eV_per_atom": 5.13, "band_gap_eV": 0.0, "states_at_fermi_level_per_eV_per_atom": 0.36, "unenhanced_sommerfeld_coefficient_mJ_per_K2_per_mol_of_atoms": 0.84, "density_g_per_cm3": 9.19, "volume_Å3_per_atom": 18.16, "magnetic_order": "none", "formation_energy_with_spin_orbit_eV_per_atom": -0.949, "band_gap_with_spin_orbit_eV": 0.0, "states_at_fermi_level_with_spin_orbit_per_eV_per_atom": 0.38, "dimensions_of_bonding": 3, "is_polar": false, "nearest_neighbours_Å": {"Pt–Al": 2.45, "Pt–Cu": 2.55, "Ca–Pt": 3.11}, "neighbours": {"Ca": "8 Pt (4 at 3.11 and 4 at 3.46 Å), 6 Al (4 at 3.22 and 2 at 3.30 Å) and 2 Cu at 3.30 Å", "Pt1 and Pt2": "4 Al at 2.49 Å, 4 Pt at 2.91 Å and 4 Ca at 3.46 Å [distorted cuboctahedron]", "Pt3": "3 Al (1 at 2.45 and 2 at 2.55 Å), 2 Cu at 2.55 Å and 4 Ca at 3.11 Å", "Cu": "4 Pt at 2.55 Å, 4 Al at 2.91 Å and 4 Ca at 3.30 Å [distorted cuboctahedron]", "Al1": "4 Pt at 2.55 Å, 4 Cu at 2.91 Å and 4 Ca at 3.30 Å [distorted cuboctahedron]", "Al2": "5 Pt (1 at 2.45 and 4 at 2.49 Å) and 4 Ca at 3.22 Å"}, "lowest_mixture_of_other_formulas": [{"formula": "CaPt2Al2", "space_group": "I4/mmm", "share_of_atoms": 0.5, "formation_energy_eV_per_atom": -1.108, "structure_is_from": "OQMD"}, {"formula": "CaPt2Al", "space_group": "R-3m", "share_of_atoms": 0.4, "formation_energy_eV_per_atom": -1.134, "structure_is_from": "our own calculations"}, {"formula": "Cu", "share_of_atoms": 0.1}], "energy_above_that_mixture_meV_per_atom": 35}, "notes_on_the_results": {"notes": ["No lower state came from starting with parallel spins."]}, "run_times": {"relaxation_and_ground_state": ["The learned potential PET-MAD, first guess at the structure, which DFT may not use (10 atoms): 11 s on 4 vCPUs (AMD EPYC).", "Our DFT code, r²SCAN single point, 5 runs (10 atoms): from 10 s (196 k-points, light settings) to 31 s (486 k-points) on 4 vCPUs, summing to 97 s.", "Our DFT code, r²SCAN relaxation (10 atoms, 196 k-points, 6 steps): 22 s on 4 vCPUs (AMD EPYC).", "Our DFT code, r²SCAN relaxation (10 atoms, 486 k-points, 5 steps): 12 s on 16 vCPUs (AMD EPYC).", "Our DFT code, r²SCAN single point with band energies (10 atoms, 256 k-points, bands at 126 k-points): 12 s on 16 vCPUs (Intel Xeon).", "Our DFT code, r²SCAN single point with density of states (10 atoms, 147 k-points, 1,176-point k-mesh for the density of states): 19 s on 4 vCPUs (AMD EPYC).", "Our DFT code, r²SCAN+SOC single point with density of states (10 atoms, 147 k-points, 1,176-point k-mesh for the density of states): 24 s on 16 vCPUs (AMD EPYC).", "Together these used 23 vCPU-minutes."]}}